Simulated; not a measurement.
{"formula": "C7H11MnN5O7", "space_group": "P-1", "property": "band gap and magnetic moments under pressure", "method": {"name": "r²SCAN+rVV10, from cells of slightly less and more volume with the shape and atoms relaxed, at 0 K", "program": "dft", "known_error": "In our tests of r²SCAN on nine mostly stiff crystals without moments, the gap's dE/d ln V was on average 1.0 eV from the measured one and its dE/dP 7 meV per GPa, though a soft crystal's error per GPa can be many times that, and those tests say nothing of a magnet's slopes."}, "notes": ["Its molecules, chains or layers are only weakly bound to one another, so the modulus, and any slope per GPa, is rough.", "The remaining notes are on the crystal's structure and ground state.", "Without a U, the gap in r²SCAN+rVV10 of a compound with moments on an open d shell can be several times too narrow.", "r²SCAN+rVV10 can choose the wrong magnetic order, or give one to a crystal that really has none."], "caution": "The crystal's structure or ground state is in some doubt; see the notes after the results.", "structure": {"cell": {"a": 7.703, "b": 9.453, "c": 8.448, "alpha": 82.18, "beta": 86.58, "gamma": 72.57}, "sites": [["Mn", "2i", 0.2002, 0.1947, 0.0675], ["C", "2i", 0.0064, 0.4927, 0.9093], ["C", "2i", 0.0813, 0.9567, 0.9505], ["C", "2i", 0.1001, 0.7737, 0.465], ["C", "2i", 0.2543, 0.5411, 0.4493], ["C", "2i", 0.3071, 0.6355, 0.327], ["C", "2i", 0.3383, 0.3862, 0.4595], ["C", "2i", 0.5084, 0.4383, 0.2344], ["O", "2i", 0.0764, 0.3939, 0.1825], ["O", "2i", 0.0711, 0.8444, 0.8954], ["O", "2i", 0.0987, 0.3701, 0.8669], ["O", "2i", 0.2156, 0.0098, 0.9331], ["O", "2i", 0.2808, 0.0512, 0.2804], ["O", "2i", 0.3816, 0.9624, 0.642], ["O", "2i", 0.4604, 0.2037, -0.0166], ["N", "2i", 0.1207, 0.633, 0.5353], ["N", "2i", 0.2093, 0.7812, 0.3387], ["N", "2i", 0.2977, 0.2859, 0.5705], ["N", "2i", 0.4363, 0.5858, 0.2159], ["N", "2i", 0.4678, 0.3393, 0.3475], ["H", "2i", 0.0008, 0.8677, 0.51], ["H", "2i", 0.0469, 0.6072, 0.6349], ["H", "2i", 0.2136, 0.3187, 0.6644], ["H", "2i", 0.2596, 0.9516, 0.2941], ["H", "2i", 0.316, 0.9775, 0.7438], ["H", "2i", 0.3531, 0.1747, 0.5653], ["H", "2i", 0.4053, 0.0362, 0.3176], ["H", "2i", 0.4212, 0.8518, 0.642], ["H", "2i", 0.3862, 0.6087, 0.8512], ["H", "2i", 0.4258, 0.8707, 0.9829], ["H", "2i", 0.5065, 0.7147, 0.0894]], "relaxed_in": "r²SCAN+rVV10", "starting_structure": "a measured one from the Crystallography Open Database"}, "values": {"gap_slope_with_pressure_meV_per_GPa": -169, "gap_slope_with_log_volume_eV": 2.92, "least_direct_gap_slope_with_log_volume_eV": 2.92, "log_moment_slope_with_log_volume": 0.01, "hydrostatic_bulk_modulus_GPa": 17.3}, "ground_state": {"method": "r²SCAN+rVV10", "program": "dft", "energy_above_hull_meV_per_atom": 108, "band_gap_eV": 1.94, "magnetic_order": "antiferromagnetic"}, "notes_on_the_results": {"notes": ["With 2% less and more volume (steps of 0.02 in ln V), and the shape and atoms relaxed, in the same magnetic order, the pressure changes by +0.38 and −0.31 GPa, which is a bulk modulus of 17.3 GPa. Each 1% of volume changes a by 0.29%, b by 0.13% and c by 0.66%, and the angles too.", "The r²SCAN+rVV10 gap changes by −60 meV when squeezed and by +56 meV when stretched, so dE/d ln V is 2.92 eV and dE/dP is −169.3 meV per GPa.", "The gap stays direct, so the least direct gap has nearly the same slope.", "The integral of the spin density's size, which is 0.16 μB per atom, changes by −0.02% when squeezed and by +0.02% when stretched, so d ln m/d ln V is 0.01.", "The remaining notes are on the crystal's structure and ground state.", "The crystal's relaxation moved far from the starting structure.", "Its volume ends 8% smaller and its cell's c ends 13% shorter than in the measured structure from which it began. The calculation leaves out thermal and zero-point expansion."]}, "run_times": {"this_property": ["r²SCAN+rVV10 relaxation in a fixed cell, 11 runs (62 atoms, 75 k-points, spin-polarised): from 4.3 min (5 steps) to 8.8 min (9 steps) on 16 vCPUs (AMD EPYC), summing to 69 min.", "r²SCAN+rVV10 single point with band energies, 3 runs (62 atoms, 75 k-points, bands at 63 k-points, spin-polarised): 2.3 to 2.5 min each on 16 vCPUs (AMD EPYC), summing to 7.2 min.", "Together these used 20 vCPU-hours."]}}